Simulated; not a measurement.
{"formula": "Ta4C3N", "space_group": "Pm-3m", "property": "shifts of the vibrations at Γ with pressure", "method": {"name": "harmonic modes at Γ, from force constants by perturbation theory in r²SCAN, in cells with 2% less and more volume, with the shape and atoms relaxed", "program": "The DFT code, with our own scripts for the modes and their slopes", "known_error": "In our only test on a metal, Sb, the slope was nearly twice the measured one, while in 14 insulators without moments, half of 62 measured slopes, all under 10 cm⁻¹ per GPa, were met within 0.4."}, "notes": ["A Grüneisen parameter is −d ln ν/d ln V, and a slope is that times the frequency over the bulk modulus, both at zero pressure and 0 K.", "In our tests, two codes' Grüneisen parameters differed by up to 0.15 for lines above 170 cm⁻¹, and mostly by up to 0.4 for those from 90 to 150, and none under 90 was compared. For a line near 90 cm⁻¹ that pressure softens fast, they were −5.9 and −4.4.", "The k-points can move a metal's low modes far: in our tests a denser mesh raised one by half in one metal, and made a large imaginary one real in another.", "Wavevectors q are in the reciprocal axes of the conventional cell.", "The values leave out spin–orbit coupling."], "caution": "Some of these results are doubtful; see the notes after them.", "structure": {"cell": {"a": 4.445}, "sites": [["Ta", "1a", 0, 0, 0], ["Ta", "3c", 0, 0.5, 0.5], ["C", "3d", 0.5, 0, 0], ["N", "1b", 0.5, 0.5, 0.5]], "relaxed_in": "r²SCAN", "starting_structure": "an ordered model of a disordered alloy, made by putting other elements into a structure from the Materials Project or the Crystallography Open Database and relaxing it with the learned potential PET-OMat"}, "values": {"highest_mode_slope_cm-1_per_GPa": 2.9, "highest_mode_gruneisen_parameter": 1.62, "least_gruneisen_parameter_of_modes_from_50_cm-1": 1.3, "modes": [{"frequency_cm-1": 115, "symmetry": "T1u", "allowed_in": "infrared", "gruneisen_parameter": 1.9, "slope_cm-1_per_GPa": 0.7, "kinetic_energy_and_motion": "Ta 98%"}, {"frequency_cm-1": 138, "symmetry": "T2u", "allowed_in": "neither Raman nor infrared", "gruneisen_parameter": 1.3, "slope_cm-1_per_GPa": 0.5, "kinetic_energy_and_motion": "Ta 98%"}, {"frequency_cm-1": 160, "symmetry": "T1u", "allowed_in": "infrared", "gruneisen_parameter": 1.7, "slope_cm-1_per_GPa": 0.8, "kinetic_energy_and_motion": "Ta 99%"}, {"frequency_cm-1": 448, "symmetry": "T1u", "allowed_in": "infrared", "gruneisen_parameter": 2.6, "slope_cm-1_per_GPa": 3.4, "kinetic_energy_and_motion": "N 93%; stretches Ta–N"}, {"frequency_cm-1": 548, "symmetry": "T1u", "allowed_in": "infrared", "gruneisen_parameter": 1.99, "slope_cm-1_per_GPa": 3.2, "kinetic_energy_and_motion": "C 92%; stretches Ta–C"}, {"frequency_cm-1": 577, "symmetry": "T2u", "allowed_in": "neither Raman nor infrared", "gruneisen_parameter": 1.81, "slope_cm-1_per_GPa": 3.1, "kinetic_energy_and_motion": "C 98%; stretches Ta–C"}, {"frequency_cm-1": 621, "symmetry": "T1u", "allowed_in": "infrared", "gruneisen_parameter": 1.62, "slope_cm-1_per_GPa": 2.9, "kinetic_energy_and_motion": "C 99%; stretches Ta–C"}], "bulk_modulus_GPa": 342}, "ground_state": {"method": "r²SCAN", "program": "dft", "energy_above_hull_meV_per_atom": 81, "magnetic_order": "none"}, "notes_on_the_results": {"notes": ["If it's really a metal, free electrons largely hide the infrared lines.", "Its harmonic spectrum, by frozen waves, has a mode of 57i cm⁻¹ at q = (1/4, 1/4, 1/4), so the crystal may distort at 0 K, and all of this is for the undistorted structure."]}, "run_times": {"this_property": ["r²SCAN relaxation in a fixed cell, 2 runs (8 atoms, 11×11×11 k-mesh, 1 step): 5 s each on 16 vCPUs (AMD EPYC).", "r²SCAN relaxation in a fixed cell (8 atoms, 11×11×11 k-mesh, 1 step): 11 s on 4 vCPUs (AMD EPYC).", "r²SCAN DFPT Γ-point phonons with their ground state, 3 runs (8 atoms, 11×11×11 k-mesh): 3.0 to 3.1 min each on 16 vCPUs (AMD EPYC), summing to 9.2 min.", "Together these used 2.5 vCPU-hours."]}}